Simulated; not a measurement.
{"formula": "Sr2RuZn6", "space_group": "P-3m1", "property": "Bader charges", "method": {"name": "r²SCAN, with Bader's analysis of the density", "program": "our DFT code", "known_error": "In our tests on over 100 crystals, our DFT code's and VASP's mean charges of an element differed by 0.01 e in the median, and by about 0.3 e at most, in perchlorates, where our DFT code's match a calculation with all the electrons."}, "notes": ["A Bader charge is not an oxidation state: in a salt it's usually smaller, and in an alloy it also counts how the atoms share the space.", "Our own script averages the atoms' charges, and gives any maximum of the density on a bond between two like atoms of a non-metal or metalloid to those atoms.", "Electrons between the atoms, as in an electride, count as an atom's unless the density has a maximum there."], "structure": {"cell": {"a": 5.947, "c": 5.838}, "sites": [["Sr", "2d", "1/3", "2/3", 0.15], ["Ru", "1a", 0, 0, 0], ["Zn", "6i", 0.1666, 0.8334, 0.6716]], "relaxed_in": "r²SCAN", "starting_structure": "a calculated one from the Alexandria database"}, "values": {"mean_charges_e": {"Sr": 1.32, "Ru": -0.96, "Zn": -0.28}, "mean_basin_volumes_Å3": {"Sr": 18.5, "Ru": 24.3, "Zn": 19.6}}, "ground_state": {"method": "r²SCAN", "program": "our DFT code", "energy_above_hull_meV_per_atom": 91, "magnetic_order": "none"}, "run_times": {"this_property": ["Our DFT code, r²SCAN single point with Bader charges (9 atoms, 675 k-points): 26 s on 4 vCPUs (AMD EPYC)."]}}